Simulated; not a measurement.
{"formula": "CrO(OH)", "space_group": "Pmn2_1", "property": "magnetic ordering temperature, exchange couplings and magnons", "method": {"name": "r²SCAN+U (U = 1 eV on Cr) fit to collinear orders' energies, with a classical Monte Carlo", "program": "The DFT code and UppASD 6.0.2", "known_error": "On oxides and fluorides with a U it was mostly too low, and came within a quarter of the measured ordering temperature for 7 of 9 in our first test but only 1 of 11 in a second, where it gave 0.1 to 2 times the measured one, and it was far too high for a ferromagnetic iodide."}, "notes": ["These values belong to the calculated collinear order, which may well not be the real one, and another order would have others.", "The couplings are from the energies of collinear orders, with the relaxed crystal held. 32 runs were made, in cells of up to 32 atoms. The k-meshes have 36 to 144 points.", "The model leaves out anisotropy, which can hold a collinear order against a small gain.", "The Curie–Weiss temperature is much rougher than an ordering temperature, and can have the wrong sign where couplings compete.", "A coupling's neighbours are the number of such pairs that an atom of its first site has, on average.", "With the same couplings, quantum spins S would have mean-field and Curie–Weiss temperatures (S + 1)/S times as large as these classical ones.", "With a U the couplings and magnons may still be too strong. Classical spins order too low, which can hide that in the temperature.", "The remaining notes are on the crystal's structure and ground state.", "In our tests on oxides, the gap in r²SCAN with a U missed measured ones by 0.5 eV on average, and was about as often too wide as too narrow.", "r²SCAN+U can choose the wrong magnetic order, or give one to a crystal that really has none."], "caution": "Some of these results are doubtful; see the notes after them.", "structure": {"cell": {"a": 2.957, "b": 4.338, "c": 4.88}, "sites": [["Cr", "2a", 0, 0.2344, 0], ["O", "2a", 0, 0.4886, 0.3544], ["O", "2a", 0, 1.0114, 0.65], ["H", "2a", 0, 0.2982, 0.4809]], "relaxed_in": "r²SCAN+U (U = 1 eV on Cr)", "starting_structure": "a measured one from the Crystallography Open Database"}, "values": {"neel_temperature_K": null, "mean_field_temperature_K": null, "curie_weiss_temperature_K": 8.1, "model_keeps_the_order": false, "magnon_bandwidth_meV": null, "mean_spins_with_what_they_induce_μB": {"Cr": 3.0}, "chief_couplings": [{"pair": "Cr–Cr", "distance_Å": 2.96, "neighbours": 2, "spins": "opposed", "J_meV": -6.23}, {"pair": "Cr–Cr", "distance_Å": 3.5, "neighbours": 4, "spins": "half opposed", "J_meV": 2.69}, {"pair": "Cr–Cr", "distance_Å": 3.67, "neighbours": 4, "spins": "half opposed", "J_meV": 1.63}, {"pair": "Cr–Cr", "distance_Å": 4.34, "neighbours": 2, "spins": "opposed", "J_meV": -0.95}, {"pair": "Cr–Cr", "distance_Å": 4.88, "neighbours": 2, "spins": "parallel", "J_meV": 0.25}, {"pair": "Cr–Cr", "distance_Å": 5.25, "neighbours": 4, "spins": "parallel", "J_meV": -0.12}, {"pair": "Cr–Cr", "distance_Å": 5.46, "neighbours": 4, "spins": "half opposed", "J_meV": -0.05}, {"pair": "Cr–Cr", "distance_Å": 5.56, "neighbours": 4, "spins": "half opposed", "J_meV": 0.06}, {"pair": "Cr–Cr", "distance_Å": 5.71, "neighbours": 4, "spins": "opposed", "J_meV": -0.04}, {"pair": "Cr–Cr", "distance_Å": 5.91, "neighbours": 2, "spins": "parallel", "J_meV": -0.15}, {"pair": "Cr–Cr", "distance_Å": 6.53, "neighbours": 2, "spins": "opposed", "J_meV": -0.23}, {"pair": "Cr–Cr", "distance_Å": 6.53, "neighbours": 2, "spins": "opposed", "J_meV": 0.1}, {"pair": "Cr–Cr", "distance_Å": 7.17, "neighbours": 4, "spins": "parallel", "J_meV": -0.03}]}, "measured": ["Measured on HCrO2 (R-3m): Curie-Weiss temperature -279.6 K.", "Measured on HCrO2 (phase not stated): Curie-Weiss temperature -276 K (powder, 66 to 530 K, static magnetic susceptibility)."], "ground_state": {"method": "r²SCAN+U", "program": "dft", "energy_above_hull_meV_per_atom": 0, "magnetic_order": "antiferromagnetic"}, "notes_on_the_results": {"notes": ["They are fitted to E = −Σ J e·e over pairs of unit vectors, so a positive J favours parallel spins. There are 16 couplings, out to 7.2 Å, which take in those of longer bonds. Of the couplings, 3 are too small to tell from none, and taken as none. The fit misses the energies by 0.02 meV per spin, where those energies span 23 meV per spin.", "All of one atom's couplings add up to: Cr +14.3 meV. In such a sum each counts as positive where it favours this order. In the model, parallel spins lie 6.1 meV per spin above this order, with the structure held.", "Cooled in UppASD, the model ends in a spiral or canted state, 0.17 meV per spin below this order. That gain is 2.3% of the cooled state's energy. In that state the Cr–Cr pairs at 3.50 Å that are opposed in this order have a mean cosine of −0.32, and the Cr–Cr pairs at 3.50 Å that are parallel in this order have a mean cosine of +0.62.", "In a classical Monte Carlo (UppASD) the cooled state orders at 19 K, against 57 K in mean field. Since that state isn't the collinear order that was calculated, neither of its temperatures is given as a value."]}, "run_times": {"this_property": ["r²SCAN+U single point, 20 runs (spin-polarised): from 8 s (8 atoms, 144 k-points) to 25 s (32 atoms, 36 k-points) on 4 vCPUs (AMD EPYC), summing to 4.5 min.", "r²SCAN+U single point, 12 runs (32 atoms, spin-polarised): from 8 s (40 k-points) to 13 s (36 k-points) on 16 vCPUs (AMD EPYC), summing to 2.2 min.", "UppASD, classical Heisenberg Monte Carlo temperature scan with the model's ground state (4 spins and 80 couplings per cell, supercells of some thousands of spins): 50 s on 16 vCPUs (AMD EPYC).", "Together these used 66 vCPU-minutes."]}}